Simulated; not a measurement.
{"material": "amorphous SiO₂/largely crystalline HfO₂ with an oxide layer of 75% Zr and 25% Ce", "family": "dipole layers between amorphous silica and largely crystalline hafnia", "design": {"dopant": "Ce", "codopant": "Zr", "share": 75}, "added_cations_1e14_per_cm2": {"Ce": 1.81, "Zr": 5.44}, "method": "Learned potentials made this structure. NEP89 quenched the two films, and PET-MAD relaxed them, and then, with every mass set to 25 u, melted the middle of the stack at 5000 K, held it at 3200 K for 4.5 ps, cooled it to 1400 K in 9 ps and then to 100 K, and relaxed it. r²SCAN at 500 eV (PAW, Γ point, dipole correction) then relaxed it for up to 12 steps, towards 0.12 eV/Å. Atoms tagged 0 stayed where the potentials put them, and those tagged 2 moved as one body. The undoped stacks' and crystalline oxides' values were calculated beforehand in the DFT code, with the same PAW files. A threshold shift is the vacuum step of a blank, which is the same stack with a layer of HfO₂, less this stack's.", "check_against_measurements": "This method missed its check: for six elements, differences between mean shifts were 0.32 V off, where 0.25 was allowed and predicting no change gives 0.44. That supports a large change's direction, and not its size. The other quantities are unchecked. No measured shift was compared for Ce. No measured shift was compared for Zr.", "limits": "There is no silicon channel, gate metal or fixed charge, and the layer was put at the interface by hand. The potentials have no explicit long-range electrostatics. PET-MAD's energies favour large dipoles more than r²SCAN's do, so it probably exaggerates differences between layers. The slab's free faces can set its gap. The melt's height is fixed by an assumed volume for each oxide, which the added thickness mostly repeats.", "note": "This is one small glass. Its step scatters from glass to glass by 0.6 to 1.2 V, depending on the layer, so only the mean of many is a prediction. A state's shares are as the DFT code divides it among the atoms, and another division would give other shares.", "zero_of_the_shifts": "The blank only adds HfO₂ to HfO₂, which should shift nothing, yet its vacuum step lies 0.26 ± 0.05 V from that of the stack with no layer, for an unknown cause. So the zero of these shifts is unsure by about that much, and those from the blank were mostly more negative than the measured ones.", "threshold_shift_of_all_cells_V": {"mean": -0.289, "standard_error": 0.06, "cells": 124, "mean_from_the_stack_with_no_layer": -0.02}, "r2SCAN": {"vacuum_step_hafnia_less_silica_eV": -1.708, "slab_gap_eV": 1.65, "highest_filled_state_shares": {"O": 0.95, "Si": 0.0, "Hf": 0.03, "Zr": 0.01, "Ce": 0.01}, "lowest_empty_state_shares": {"O": 0.05, "Si": 0.0, "Hf": 0.0, "Zr": 0.0, "Ce": 0.95}, "threshold_shift_V": -0.083, "largest_force_left_eV_per_angstrom": 0.107, "dopants": {"Ce": {"effective_coordination_number": 5.17, "oxygen_bond_angstrom": 2.245, "share_of_its_oxygens_on_Si": 0.1, "share_of_its_oxygens_on_Hf": 0.8}, "Zr": {"effective_coordination_number": 5.09, "oxygen_bond_angstrom": 2.056, "share_of_its_oxygens_on_Si": 0.31, "share_of_its_oxygens_on_Hf": 0.62}}, "Si_O_Si_bridges": 42, "oxygens_on_one_Si": 12, "O_O_bonds": 0}, "structure_from_the_learned_potentials": {"cell_angstrom": [10.5, 10.5, 29.0], "elements": "O O Si O Si O Si O O O O Si O Si O O Si O O O O O O Si O O O O Si O O O Si Si Si O O Si O O Si O Si O O Si Si O O Si O Si Si O Si Si O O O O O O O O O O O Si O O Si Si Hf O O Hf O Hf Hf O O O O O O Hf O Hf O O O O O Hf Hf O Hf Hf O O Hf Hf O O Hf Hf Hf O O Hf O Hf O O O O O O Hf Hf O O O Hf O Hf O O O O O O O O O O O O Hf O O O Hf Hf Zr O O O O Zr O Zr O O O Ce Ce O O O Zr O O Zr O O O Zr", "tags": "111000110001001010101111110011110111101001001100010100001011100110110101222222112212222211212222122111211211212111222212121211211121111121121121111111111111111111111111", "positions_angstrom": [[8.004, 5.378, 10.057], [2.996, 4.926, 10.262], [0.92, 7.518, 11.181], [10.055, 2.446, 8.887], [4.059, 4.326, 5.937], [10.076, 6.903, 7.729], [2.973, 5.34, 11.863], [8.385, 3.812, 12.764], [9.13, 8.247, 5.85], [6.52, 6.773, 7.692], [8.006, 0.011, 5.782], [4.899, 9.477, 10.514], [5.602, 4.932, 5.871], [1.937, 6.441, 5.629], [1.415, 7.625, 9.638], [5.473, 0.71, 6.52], [4.713, 6.301, 14.033], [7.048, 4.171, 7.924], [7.855, 6.616, 12.437], [9.766, 10.467, 7.635], [8.663, 0.428, 10.039], [5.311, 8.25, 9.532], [4.163, 8.927, 11.86], [3.397, 1.582, 9.347], [6.759, 3.273, 10.649], [10.01, 6.758, 11.059], [3.003, 5.303, 5.091], [2.064, 6.485, 7.255], [7.723, 0.208, 11.297], [4.462, 7.958, 14.367], [2.042, 2.25, 9.909], [7.235, 1.359, 15.424], [3.913, 1.186, 6.364], [8.418, 6.674, 10.934], [6.807, 4.454, 9.527], [5.7, 10.126, 13.604], [0.801, 8.887, 12.004], [9.46, 9.825, 6.145], [5.355, 5.188, 9.462], [7.665, 1.368, 7.977], [1.809, 9.397, 5.887], [7.905, 7.871, 9.911], [6.841, 5.403, 6.869], [6.835, 9.361, 7.896], [6.308, 10.166, 10.865], [0.489, 2.311, 10.311], [6.793, 7.977, 8.751], [0.389, 10.054, 5.362], [3.007, 0.001, 5.654], [7.033, 3.025, 12.23], [3.948, 2.685, 5.645], [3.989, 4.406, 9.057], [1.074, 7.456, 8.09], [0.328, 6.162, 5.324], [9.141, 1.09, 8.652], [9.542, 6.713, 6.202], [4.402, 2.852, 9.364], [3.537, 4.511, 7.418], [7.468, 1.472, 12.294], [6.204, 6.151, 14.629], [0.075, 3.518, 11.321], [3.166, 1.264, 7.809], [1.465, 8.93, 7.45], [0.314, 0.929, 11.124], [1.982, 6.631, 11.999], [2.218, 7.992, 5.125], [8.559, 9.851, 12.414], [10.041, 3.456, 12.876], [8.254, 5.712, 6.089], [3.946, 0.213, 10.012], [6.946, 0.243, 7.026], [4.31, 9.347, 13.417], [9.857, 8.768, 23.471], [2.853, 2.27, 21.902], [8.102, 4.674, 23.898], [8.106, 0.86, 22.383], [9.852, 2.273, 21.9], [4.604, 0.86, 22.386], [4.506, 4.962, 18.605], [4.706, 10.057, 16.424], [2.854, 7.518, 21.886], [1.105, 9.912, 23.903], [8.159, 8.91, 20.045], [8.108, 9.917, 23.904], [9.856, 4.991, 22.083], [6.356, 8.769, 23.475], [6.354, 10.245, 22.094], [1.107, 6.106, 22.366], [4.691, 6.324, 20.197], [8.085, 1.139, 20.277], [4.602, 9.916, 23.909], [4.677, 8.898, 20.203], [9.86, 7.519, 21.883], [2.856, 3.524, 23.484], [6.355, 3.527, 23.479], [8.103, 2.231, 23.855], [2.828, 2.402, 19.771], [9.854, 3.525, 23.482], [9.857, 10.245, 22.088], [5.954, 3.369, 13.355], [0.913, 10.425, 18.409], [6.385, 7.655, 19.778], [4.606, 2.229, 23.859], [4.545, 1.134, 20.234], [5.452, 8.09, 16.514], [1.105, 0.859, 22.382], [9.793, 2.58, 19.768], [1.073, 6.376, 20.224], [1.105, 7.47, 23.842], [9.913, 7.618, 19.687], [1.106, 4.668, 23.9], [1.169, 4.939, 18.325], [1.095, 3.599, 19.927], [6.416, 9.017, 18.205], [6.355, 4.992, 22.078], [8.108, 7.476, 23.837], [6.35, 2.271, 21.899], [2.857, 4.989, 22.086], [2.956, 7.641, 19.701], [8.106, 6.109, 22.364], [6.054, 3.766, 17.923], [4.607, 4.673, 23.9], [8.094, 6.407, 20.023], [2.855, 8.767, 23.474], [1.114, 1.1, 20.183], [8.162, 5.613, 14.191], [1.101, 2.226, 23.856], [3.729, 5.591, 15.094], [1.318, 10.055, 16.479], [7.779, 4.298, 15.786], [6.357, 7.522, 21.885], [1.248, 4.611, 16.368], [10.107, 6.428, 18.066], [1.25, 8.83, 19.565], [10.273, 4.792, 13.802], [2.969, 3.669, 18.214], [4.609, 7.475, 23.837], [9.744, 1.096, 18.333], [6.327, 2.535, 19.768], [2.855, 10.243, 22.09], [8.008, 3.638, 19.77], [2.847, 6.164, 18.329], [4.606, 6.108, 22.365], [3.078, 0.458, 15.865], [0.013, 10.49, 12.828], [9.716, 9.051, 17.962], [9.867, 3.808, 18.102], [3.785, 8.45, 17.959], [1.186, 7.305, 15.133], [7.517, 10.222, 14.413], [5.975, 6.527, 17.899], [4.678, 10.249, 18.666], [7.084, 8.807, 15.706], [10.325, 1.996, 13.511], [9.653, 9.726, 14.686], [5.887, 2.966, 15.542], [8.174, 5.039, 17.821], [2.854, 0.827, 18.205], [3.044, 10.189, 14.005], [8.946, 6.802, 15.523], [8.073, 10.349, 18.676], [4.62, 3.644, 20.12], [3.927, 2.21, 15.673], [10.241, 8.276, 15.95], [4.418, 5.915, 12.48], [6.362, 1.043, 18.366], [2.38, 4.341, 12.969], [1.67, 5.392, 14.691]]}, "structure_after_r2SCAN": {"cell_angstrom": [10.5, 10.5, 29.0], "elements": "O O Si O Si O Si O O O O Si O Si O O Si O O O O O O Si O O O O Si O O O Si Si Si O O Si O O Si O Si O O Si Si O O Si O Si Si O Si Si O O O O O O O O O O O Si O O Si Si Hf O O Hf O Hf Hf O O O O O O Hf O Hf O O O O O Hf Hf O Hf Hf O O Hf Hf O O Hf Hf Hf O O Hf O Hf O O O O O O Hf Hf O O O Hf O Hf O O O O O O O O O O O O Hf O O O Hf Hf Zr O O O O Zr O Zr O O O Ce Ce O O O Zr O O Zr O O O Zr", "tags": "111000110001001010101111110011110111101001001100010100001011100110110101222222112212222211212222122111211211212111222212121211211121111121121121111111111111111111111111", "positions_angstrom": [[8.013, 5.346, 10.044], [2.968, 4.91, 10.168], [0.936, 7.434, 11.172], [10.055, 2.446, 8.887], [4.059, 4.326, 5.937], [10.076, 6.903, 7.729], [2.99, 5.249, 11.766], [8.375, 3.726, 12.647], [9.13, 8.247, 5.85], [6.52, 6.773, 7.692], [8.006, 0.011, 5.782], [4.879, 9.434, 10.429], [5.602, 4.932, 5.871], [1.937, 6.441, 5.629], [1.431, 7.581, 9.64], [5.473, 0.71, 6.52], [4.721, 6.197, 13.912], [7.048, 4.171, 7.924], [7.798, 6.6, 12.375], [9.766, 10.467, 7.635], [8.674, 0.428, 10.029], [5.287, 8.204, 9.463], [4.146, 8.813, 11.734], [3.419, 1.579, 9.337], [6.798, 3.188, 10.55], [10.006, 6.712, 11.066], [3.003, 5.303, 5.091], [2.064, 6.485, 7.255], [7.699, 0.148, 11.234], [4.404, 7.839, 14.225], [2.077, 2.264, 9.896], [7.291, 1.253, 15.273], [3.913, 1.186, 6.364], [8.418, 6.652, 10.895], [6.812, 4.434, 9.509], [5.709, 9.969, 13.488], [0.844, 8.804, 11.99], [9.46, 9.825, 6.145], [5.361, 5.167, 9.483], [7.665, 1.368, 7.977], [1.809, 9.397, 5.887], [7.917, 7.862, 9.895], [6.841, 5.403, 6.869], [6.835, 9.361, 7.896], [6.303, 10.101, 10.767], [0.522, 2.275, 10.264], [6.793, 7.977, 8.751], [0.389, 10.054, 5.362], [3.007, 0.001, 5.654], [7.015, 2.952, 12.131], [3.948, 2.685, 5.645], [4.008, 4.387, 9.023], [1.074, 7.456, 8.09], [0.328, 6.162, 5.324], [9.141, 1.09, 8.652], [9.542, 6.713, 6.202], [4.434, 2.838, 9.344], [3.537, 4.511, 7.418], [7.389, 1.385, 12.254], [6.198, 6.193, 14.592], [0.092, 3.471, 11.269], [3.166, 1.264, 7.809], [1.465, 8.93, 7.45], [0.371, 0.867, 11.039], [1.966, 6.506, 11.999], [2.218, 7.992, 5.125], [8.571, 9.783, 12.306], [10.016, 3.369, 12.791], [8.254, 5.712, 6.089], [3.946, 0.203, 9.996], [6.946, 0.243, 7.026], [4.302, 9.224, 13.282], [9.92, 8.516, 23.17], [2.917, 2.018, 21.601], [8.166, 4.422, 23.597], [8.169, 0.608, 22.082], [9.915, 2.021, 21.598], [4.668, 0.608, 22.085], [4.553, 4.746, 18.335], [4.74, 9.887, 16.189], [2.917, 7.266, 21.585], [1.169, 9.66, 23.602], [8.218, 8.677, 19.752], [8.172, 9.664, 23.602], [9.919, 4.739, 21.782], [6.419, 8.517, 23.174], [6.417, 9.993, 21.792], [1.17, 5.854, 22.065], [4.748, 6.091, 19.911], [8.144, 0.9, 19.976], [4.665, 9.664, 23.607], [4.724, 8.67, 19.93], [9.924, 7.266, 21.582], [2.919, 3.272, 23.183], [6.418, 3.275, 23.178], [8.166, 1.978, 23.554], [2.887, 2.174, 19.487], [9.917, 3.273, 23.18], [9.92, 9.993, 21.786], [5.937, 3.39, 13.22], [0.959, 10.203, 18.155], [6.438, 7.432, 19.497], [4.67, 1.976, 23.558], [4.607, 0.906, 19.944], [5.524, 7.867, 16.246], [1.169, 0.607, 22.08], [9.844, 2.335, 19.476], [1.129, 6.133, 19.936], [1.168, 7.218, 23.54], [9.978, 7.392, 19.412], [1.169, 4.416, 23.598], [1.217, 4.714, 18.087], [1.151, 3.352, 19.662], [6.457, 8.801, 17.962], [6.419, 4.74, 21.777], [8.171, 7.224, 23.536], [6.414, 2.019, 21.598], [2.92, 4.737, 21.784], [3.021, 7.415, 19.41], [8.169, 5.857, 22.063], [6.097, 3.547, 17.664], [4.67, 4.421, 23.598], [8.151, 6.164, 19.722], [2.918, 8.515, 23.172], [1.168, 0.86, 19.898], [8.146, 5.514, 14.056], [1.164, 1.973, 23.555], [3.776, 5.434, 14.964], [1.344, 9.859, 16.225], [7.734, 4.176, 15.575], [6.42, 7.27, 21.584], [1.296, 4.391, 16.136], [10.156, 6.204, 17.807], [1.319, 8.592, 19.282], [10.258, 4.703, 13.699], [3.024, 3.445, 17.945], [4.672, 7.223, 23.536], [9.797, 0.873, 18.032], [6.37, 2.3, 19.483], [2.918, 9.991, 21.789], [8.056, 3.4, 19.481], [2.895, 5.936, 18.059], [4.669, 5.856, 22.063], [3.106, 0.295, 15.686], [0.054, 10.427, 12.743], [9.786, 8.834, 17.722], [9.92, 3.589, 17.844], [3.872, 8.2, 17.675], [1.247, 7.154, 14.95], [7.548, 10.111, 14.269], [6.056, 6.303, 17.639], [4.743, 10.019, 18.389], [7.173, 8.709, 15.572], [10.276, 1.912, 13.428], [9.665, 9.613, 14.538], [5.876, 2.798, 15.375], [8.226, 4.834, 17.609], [2.904, 0.609, 17.935], [3.037, 10.089, 13.816], [8.973, 6.662, 15.358], [8.12, 10.116, 18.374], [4.669, 3.42, 19.847], [3.928, 2.055, 15.451], [10.296, 8.131, 15.735], [4.44, 5.828, 12.36], [6.412, 0.824, 18.077], [2.439, 4.184, 12.828], [1.703, 5.245, 14.505]]}, "run_times": ["melt and quench of 2 cells with the learned potential PET-MAD, 64 runs (168 atoms): 2,177 to 7,781 s each on 4 vCPUs (AMD EPYC, Intel Xeon).", "r²SCAN relaxation, 128 runs (168 atoms): 385 to 3,536 s each on 16 vCPUs (AMD EPYC, Intel Xeon).", "HSE06 single point, 4 runs (168 atoms): 550 to 2,776 s each on 16 vCPUs (AMD EPYC, Intel Xeon)."]}